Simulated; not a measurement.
{"formula": "CrMnIr4Ga2", "space_group": "P4/mmm", "property": "magnetic ground state among collinear orders", "method": {"name": "r²SCAN", "program": "dft", "known_error": "On metals of V to Ni other than oxides and halides in our tests, it told rightly whether a magnet has a net moment or is an antiferromagnet in 82 of 96, made strong magnets' net moments 14% too large on average, and gave moments to 13 of 22 that have no magnetic order. Its competing phases and elements may have used any of our builds. Put on one zero, their energies agreed within 0.13 meV per atom in nine of ten, but about one magnetic run in fifty ended in another state."}, "notes": ["The moments are spins alone, and a site's is that within a sphere whose radius is about 0.4 of its atom's shortest bond.", "The values with spin–orbit coupling rest on a further run, with no atom moved and the spins started along c. All the others leave it out.", "The polarisation is averaged over about 0.1 eV.", "Moments that are too large can reverse the polarisation's sign, as they do in iron.", "In our tests r²SCAN made most magnetic metals' net moments too large, a few by over half. A weak moment can be several times too large, and even a large one may not be real."], "caution": "Some of these results are doubtful; see the notes after them.", "values": {"magnetic_order": "ferrimagnetic", "kind_of_order_is_decided_in_this_method": true, "net_moment_μB_per_formula_unit": 6.01, "magnetisation_T": 0.63, "site_moments_μB": {"Cr": [2.52, 2.45, -2.52], "Mn": 3.83, "Ir": 0.22}, "spin_polarisation_at_fermi_level_percent": 96, "with_spin_orbit": {"sizes_of_spin_moments_μB": {"Cr": 2.52, "Mn": 3.81, "Ir": 0.22}, "net_spin_moment_μB_per_formula_unit": 5.99}, "without_it_on_the_same_k_points": {"sizes_of_spin_moments_μB": {"Cr": 2.51, "Mn": 3.83, "Ir": 0.23}, "net_spin_moment_μB_per_formula_unit": 6.02}, "list_of_orders": [{"order": "the ground state's order (spins opposed in half of the Cr–Cr pairs at 4.26 Å, none of the Mn–Mn pairs at 4.26 Å and 1/4 of the Cr–Mn pairs at 4.28 Å)", "energy_meV_per_magnetic_atom": -16.3}, {"order": "parallel spins", "energy_meV_per_magnetic_atom": 0}, {"order": "spins opposed in 1/4 of the Cr–Cr pairs at 4.26 Å, 1/4 of the Mn–Mn pairs at 4.26 Å and 1/4 of the Cr–Mn pairs at 4.28 Å", "energy_meV_per_magnetic_atom": 4.6}, {"order": "spins opposed in all of the Cr–Cr pairs at 4.26 Å, none of the Mn–Mn pairs at 4.26 Å and half of the Cr–Mn pairs at 4.28 Å", "energy_meV_per_magnetic_atom": 9.6}, {"order": "Cr opposed to Mn (spins opposed in none of the Cr–Cr pairs at 4.26 Å, none of the Mn–Mn pairs at 4.26 Å and all of the Cr–Mn pairs at 4.28 Å)", "energy_meV_per_magnetic_atom": 27}]}, "structure": {"cell": {"a": 4.266, "c": 6.074}, "sites": [["Cr", "1a", 0, 0, 0], ["Mn", "1d", 0.5, 0.5, 0.5], ["Ir", "4i", 0, 0.5, 0.2458], ["Ga", "1b", 0, 0, 0.5], ["Ga", "1c", 0.5, 0.5, 0]], "relaxed_in": "r²SCAN", "starting_structure": "a calculated one from the Open Quantum Materials Database"}, "ground_state": {"method": "r²SCAN", "program": "dft", "energy_above_hull_meV_per_atom": 0}, "notes_on_the_results": {"notes": ["By their coarse meshes of k-points, the list's energies can be several meV off.", "Spins are opposed in half of the Cr–Cr pairs at 4.27 Å and in none of the Mn–Mn pairs at 4.27 Å.", "This is the lowest state found from 11 collinear starts. The list's distances and energies, per Cr or Mn atom, are from rougher runs with fewer k-points, on the structure relaxed from parallel spins. With the two compared states relaxed and with the full k-points, this state lies 17.2 meV per Cr or Mn atom below parallel spins. The list leaves out further states, from +14.2 up.", "In its magnetic order, a distortion shifts atoms by up to 0.01 Å, which is averaged out in the structure that is given."]}}